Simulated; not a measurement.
{"material": "amorphous Al₂O₃", "defect": "interstitial H", "method": "These results are calculated by density functional theory, in the hybrid HSE06 unless a key names another functional. The film is modelled by 6 periodic cells, with no surface, which were chosen from 8 for a low energy and a wide gap. First the learned potential PET-MAD-S 1.6 quenched them from the melt at about 60 K/ps, with springs to keep hot anions from pairing. r²SCAN then aged each by keeping whichever of over 100 local disturbances lowered it, and r²SCAN+rVV10 relaxed it to zero stress. Plain r²SCAN then relaxed its atoms once more. Each site is a random hollow of a cell. The film only relaxes about the defect, and isn't melted or annealed with it, so an impurity that was there during growth may be bonded otherwise. The search can move the defect by a bond or more, and to another place at each charge. Our plane-wave PAW DFT code relaxed each charge at fixed volume and spin, first in r²SCAN (500 eV) from distorted starts and from the neighbouring charges' structures, and then in HSE06 (450 eV) from the best of those, at the k-point (¼, ¼, ¼), with Γ too for the band edges. Spin–orbit coupling and zero-point motion are left out. Charged cells have Kumagai and Oba's correction, and vertical levels that of Gake et al., both in our own code, with the film's dielectric constants from perturbation theory in r²SCAN, at Γ in one to three of its cells.", "known_error": "In our tests, mostly on vacancies, H and main-group guests in oxides and nitrides, a site's thermodynamic level in HSE06 moved by 0.05 eV in VASP at the same structures (root mean square), by 0.2 in a cell four times as large, and by 0.2 with 60% more starts, which moved a mean of six sites by 0.1. Most hardly moved, and a few by 1 eV or more. Those starts moved HSE06's vertical levels by 0.4 eV, and formation energies in both HSE06 and r²SCAN by 0.2, apart from two sites in Si₃N₄. Where we compared them, HSE06's gaps of such cells lay from about 1.5 eV under measured ones (SiO₂ and AlN) to about 1 over (Nb₂O₅), so whether a level near an edge is in a real film's gap isn't settled.", "check_against_measurements": "In HSE06, eleven vertical levels in amorphous oxides were 0.9 eV from measured absorption, photoemission and detrapping energies (root mean square), which misses our bar of 0.6, though an absorption also has the attraction that these leave out. The error in a change was 1.2 eV, against 2.1 for predicting none. HSE06's thermodynamic levels in two silicate glasses failed against redox potentials in melts: under 80% of pairs were in order, and changes were worse than predicting none. A melt compensates each charge and these cells don't, and the errors follow the defect's charge, by about 1 eV for each unit.", "definitions": "A level is the Fermi level at which two relaxed charges are equal in energy, whatever barrier lies between them. A vertical level keeps the atoms of its first charge, and has no attraction between electron and hole. Each method's edges are its own highest filled and lowest empty levels of the same cell with nothing added. They can be tail states, and they and the film's own traps can lie on the miscoordinated atoms that a fast quench leaves. U is the level at which a charge gains an electron less that at which it loses one. It is given only at sites where every carrier is on or beside the defect, so its mean needn't be the difference of the mean levels. A carrier counts as spread if under about half of it lies in a sphere of 15 atoms' volume. So small a cell can't hold a shallow, hydrogen-like state. A state with no unpaired electron is spin-restricted. Each method has its own state of each charge, which is the lowest that it found, except that one with a spread carrier has to be 0.7 eV lower to count, and one with a carrier trapped elsewhere 0.5 eV. Charges that weren't tried can be lower, as the film itself can trap further carriers. A bond is any contact within 0.45 Å of the covalent radii's sum that no third atom bridges at over 80°. Formation energies have the Fermi level at the method's own valence edge, and exchange atoms with H₂ molecules. They leave out what the glass itself gained, where undoing the defect shows a gain. An atom's spin or share is that in its Voronoi cell.", "charges_tried": ["+1", "0", "−1"], "site": "9 of 12", "place_angstrom": [0.49, 7.87, 4.28], "the_host_cells_atoms_by_number_of_bonds_in_r2scan": {"Al": {"4": 24, "5": 19, "6": 1}, "O": {"2": 4, "3": 59, "4": 3}}, "structure_before_relaxing_made_from_the_r2scan_host": {"lattice_angstrom": [[10.36, -0.039, 0.271], [-0.034, 10.699, -0.003], [0.277, 0.0, 10.578]], "positions_angstrom": {"Al1": [6.64, 3.49, 2.89], "Al2": [4.87, 0.6, 7.61], "Al3": [2.27, 4.06, 1.76], "Al4": [3.29, 3.56, 9.6], "Al5": [0.26, 8.84, 6.88], "Al6": [3.86, 2.22, 3.16], "Al7": [3.17, 7.87, 3.93], "Al8": [5.97, -0.2, 2.23], "Al9": [10.06, 8.43, 10.14], "Al10": [8.07, 2.17, 9.55], "Al11": [4.71, -0.04, 4.65], "Al12": [8.14, 10.13, 8.16], "Al13": [0.46, 6.26, 5.13], "Al14": [3.46, 5.35, 4.43], "Al15": [5.37, 5.02, 0.51], "Al16": [1.55, 4.8, 7.58], "Al17": [7.13, 4.72, 5.48], "Al18": [10.1, 0.79, 10.67], "Al19": [1.89, 7.46, 0.78], "Al20": [8.29, 7.27, 4.02], "Al21": [7.85, 9.95, 4.78], "Al22": [5.95, 6.98, 3.01], "Al23": [2.87, 0.37, 9.79], "Al24": [0.23, 5.87, 2.11], "Al25": [1.54, 1.74, 7.71], "Al26": [4.91, 2.13, 0.48], "Al27": [2.73, 7.64, 8.69], "Al28": [7.89, 6.03, 0.9], "Al29": [6.01, 8.45, 6.64], "Al30": [8.56, 1.35, 2.71], "Al31": [9.77, 3.57, 4.16], "Al32": [2.48, 9.98, 6.29], "Al33": [5.62, 10.11, 9.77], "Al34": [0.95, 1.42, 2.79], "Al35": [4.57, 7.96, 0.97], "Al36": [2.71, 10.08, 2.18], "Al37": [9.54, 3.67, 7.27], "Al38": [4.51, 5.61, 7.4], "Al39": [10.14, 9.27, 2.44], "Al40": [4.81, 3.06, 5.75], "Al41": [7.15, 7.49, 9.43], "Al42": [9.93, 0.85, 5.75], "Al43": [10.46, 4.06, 10.46], "Al44": [6.22, 3.58, 8.28], "O45": [9.73, 6.1, 3.99], "O46": [8.01, 3.18, 8.09], "O47": [0.76, 10.31, 5.93], "O48": [9.71, 9.16, 8.56], "O49": [5.12, 10.07, 6.33], "O50": [7.03, 6.0, 4.34], "O51": [5.39, 2.39, 2.24], "O52": [5.5, 8.72, 2.36], "O53": [8.98, 8.91, 3.73], "O54": [2.1, 6.56, 4.51], "O55": [1.24, 0.91, 9.28], "O56": [1.8, 3.81, 10.6], "O57": [6.08, 3.57, 4.6], "O58": [1.96, 5.85, 1.54], "O59": [8.75, 4.0, 5.64], "O60": [3.99, 3.88, 0.65], "O61": [2.33, 10.07, 0.54], "O62": [8.89, 0.64, 4.27], "O63": [9.52, 5.29, 1.0], "O64": [4.83, 7.33, 7.3], "O65": [8.72, 0.54, 9.47], "O66": [9.81, 9.76, 0.74], "O67": [3.24, 9.4, 4.8], "O68": [7.5, 0.5, 1.72], "O69": [6.82, 5.84, 10.0], "O70": [4.52, 6.76, 4.11], "O71": [0.61, 4.18, 2.72], "O72": [6.48, 0.24, 8.48], "O73": [6.27, 4.9, 6.99], "O74": [6.35, -0.06, 4.04], "O75": [3.4, 4.04, 3.31], "O76": [10.36, 2.04, 7.15], "O77": [5.26, 6.37, 12.15], "O78": [8.5, 10.51, 6.46], "O79": [2.94, 0.8, 7.09], "O80": [3.82, 1.87, 9.85], "O81": [7.62, 7.09, 2.31], "O82": [2.41, 2.12, 2.14], "O83": [4.13, 1.72, 4.85], "O84": [1.13, 10.33, 2.92], "O85": [2.72, 6.01, 7.96], "O86": [10.08, 7.45, 6.29], "O87": [6.79, 4.61, 1.56], "O88": [3.88, 4.59, 5.97], "O89": [6.04, 8.53, 10.32], "O90": [5.19, 0.34, 0.63], "O91": [4.09, 0.24, 2.92], "O92": [7.08, 8.35, 5.21], "O93": [0.41, 2.14, 4.32], "O94": [2.04, 8.68, 7.39], "O95": [2.98, 8.29, 2.2], "O96": [10.09, 1.34, 1.84], "O97": [8.33, 3.04, 3.17], "O98": [6.45, 2.78, 9.97], "O99": [4.09, 10.17, 8.88], "O100": [7.21, 8.49, 7.98], "O101": [10.36, 4.52, 8.72], "O102": [8.67, 7.4, 10.3], "O103": [3.35, 7.56, -0.3], "O104": [0.7, 4.76, 6.04], "O105": [5.34, 2.32, 7.24], "O106": [2.33, 3.29, 8.04], "O107": [1.25, 7.65, 9.76], "O108": [4.68, 4.48, 8.83], "O109": [9.48, 2.62, 10.47], "O110": [10.73, 7.66, 2.03], "H111": [0.49, 7.87, 4.28]}}, "gap_in_hse06_ev": 5.53, "gap_in_r2scan_ev": 4.41, "levels": [{"charges": "+1/0", "above_valence_edge_in_hse06_ev": 5.4, "below_conduction_edge_in_hse06_ev": 0.12, "above_valence_edge_in_r2scan_ev": 4.29}, {"charges": "0/−1", "above_valence_edge_in_hse06_ev": 2.23, "below_conduction_edge_in_hse06_ev": 3.3, "above_valence_edge_in_r2scan_ev": 1.42}, {"charges": "+1/−1", "above_valence_edge_in_hse06_ev": 3.82, "below_conduction_edge_in_hse06_ev": 1.71, "above_valence_edge_in_r2scan_ev": 2.85}], "vertical_levels": [{"from_charge": "−1", "to_charge": "0", "above_valence_edge_in_hse06_ev": 0.16, "below_conduction_edge_in_hse06_ev": 5.37}], "u_by_charge_in_hse06_ev": {"0": -3.18}, "states_in_hse06": [{"charge": "+1", "unpaired_electrons": 0, "carriers": "on or beside the defect", "lowest_of_the_charges_tried_at_fermi_levels": "below 3.82 eV", "formation_energy_in_hse06_ev": -3.13, "formation_energy_in_r2scan_ev": -2.14, "correction_included_in_hse06_ev": 0.25, "bonds_of_the_added_H": "O at 0.96 Å", "other_minima": [{"uncorrected_energy_over_this_in_hse06_ev": 0.43, "unpaired_electrons": 0}], "unpaired_electrons_tried_in_either_method": [0], "starts": {"HSE06": 2, "r²SCAN": 26}, "largest_force_ev_per_angstrom": 0.032, "relaxed_positions_of_atoms_that_moved_over_0.15_angstrom": {"Al17": [7.3, 4.55, 5.66], "Al20": [8.39, 7.32, 4.25], "Al22": [5.81, 7.23, 2.83], "Al27": [2.54, 7.6, 8.71], "Al35": [4.46, 8.07, 0.83], "Al40": [4.93, 3.2, 5.78], "O50": [7.87, 6.19, 5.62], "O52": [5.49, 8.85, 2.19], "O57": [6.15, 3.87, 4.51], "O59": [8.81, 3.69, 5.64], "O64": [4.9, 7.24, 7.16], "O73": [6.14, 4.66, 6.95], "O77": [5.28, 6.5, 11.98], "O81": [7.48, 6.73, 2.76], "O83": [4.3, 1.83, 4.85], "O86": [10.11, 7.57, 6.11], "O89": [5.94, 8.57, 10.19], "O102": [8.51, 7.51, 10.57], "O107": [1.12, 7.57, 9.79], "H111": [-2.59, 6.76, 6.15]}}, {"charge": "0", "unpaired_electrons": 1, "carriers": "on or beside the defect", "formation_energy_in_hse06_ev": 2.27, "formation_energy_in_r2scan_ev": 2.15, "bonds_of_the_added_H": "O at 1.01 Å", "atoms_with_most_spin": [{"atom": "H111", "spin": 0.32}, {"atom": "Al17", "spin": 0.15, "from_the_added_atom_angstrom": 3.2, "bonds": "O at 1.74, O at 1.77, O at 1.82, O at 1.85 Å"}], "unpaired_electrons_tried_in_either_method": [1], "starts": {"HSE06": 2, "r²SCAN": 29}, "largest_force_ev_per_angstrom": 0.006, "relaxed_positions_of_atoms_that_moved_over_0.15_angstrom": {"Al17": [7.22, 4.83, 5.52], "O73": [6.16, 4.78, 6.93], "O86": [10.13, 7.42, 6.44], "H111": [-1.11, 7.07, 6.47]}}, {"charge": "−1", "unpaired_electrons": 0, "lowest_of_the_charges_tried_at_fermi_levels": "above 3.82 eV", "formation_energy_in_hse06_ev": 4.5, "formation_energy_in_r2scan_ev": 3.57, "correction_included_in_hse06_ev": 0.22, "bonds_of_the_added_H": "Al at 1.81, Al at 1.91 Å", "other_minima": [{"uncorrected_energy_over_this_in_hse06_ev": 0.32, "unpaired_electrons": 0}], "unpaired_electrons_tried_in_either_method": [0], "starts": {"HSE06": 3, "r²SCAN": 20}, "largest_force_ev_per_angstrom": 0.009, "relaxed_positions_of_atoms_that_moved_over_0.15_angstrom": {"Al17": [7.32, 4.79, 5.58], "Al31": [9.78, 3.43, 4.06], "Al37": [9.43, 3.9, 7.19], "Al40": [4.98, 3.19, 5.79], "O59": [8.78, 3.69, 5.48], "O73": [6.07, 4.65, 6.86], "O86": [10.15, 7.63, 6.15], "O97": [8.36, 2.98, 3.0], "H111": [-1.95, 5.52, 6.58]}}]}